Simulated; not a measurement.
{"formula": "La2RhGa10", "space_group": "I4/mmm", "property": "optical response and colour of a metal", "method": {"name": "r²SCAN", "program": "dft", "known_error": "In our tests on 21 metals, its reflectance near 633 nm missed the measured one by 4 percentage points in the median, but by 19 to 28 in copper, TiN and AuAl₂, and in an earlier test by 38 in VN."}, "notes": ["The spectrum is that of independent particles, without local fields or spin–orbit coupling. The free electrons' damping isn't calculated, but taken as 0.1 eV. The transitions between bands are smeared by 0.1 eV, and their lifetimes, which would smooth peaks and dips, are left out.", "A reflectance is a flat surface's at normal incidence, and the colour is that of its mirror reflection in daylight. They and ε are means over polarisations. The film is free-standing and has that mean ε, and the sunlight is AM1.5G. The sphere is far smaller than the wavelength, and a value for a range is a mean over photon energy.", "r²SCAN misplaces the f levels of La, so the transitions from or to them are unreliable.", "The lowest plasmon is taken as the first energy at which ε₁ rises through zero with an ε₂ under 2, or under 5 if that zero is sharp. The strongest peak of energy loss can lie far higher. Over 8 eV ε₁ often grazes zero, so the plasmon can be many eV wide, and another zero could have counted. Its energy hasn't been tested against measurement."], "structure": {"cell": {"a": 4.357, "c": 26.539}, "sites": [["La", "4e", 0, 0, 0.1432], ["Rh", "2a", 0, 0, 0], ["Ga", "4d", 0, 0.5, 0.25], ["Ga", "4e", 0, 0, 0.3028], ["Ga", "4e", 0, 0, 0.3948], ["Ga", "8g", 0, 0.5, 0.0495]], "relaxed_in": "r²SCAN", "starting_structure": "a guess, made by putting other elements into another crystal's structure, and relaxing or resizing it with learned potentials"}, "values": {"unscreened_plasma_energy_of_free_electrons_eV": 3.61, "least_unscreened_plasma_energy_over_polarisations_eV": 2.67, "polarisation_of_plasmon_and_onset": "across c", "lowest_plasmon_eV": 13.9, "interband_onset_eV": null, "reflectance_percent": {"450 nm": 58, "550 nm": 61, "633 nm": 62, "650 nm": 62}, "permittivity_at_633_nm": {"ε1": -3.7, "ε2": 30}, "interband_ε2": {"0.5 eV": 99, "0.75 eV": 63, "1 eV": 34, "1.25 eV": 30, "1.5 eV": 31, "2 eV": 29, "3 eV": 17, "5 eV": 8.3}, "plasmonic_quality_−ε1/ε2_at_633_nm": 0.12, "colour_CIELAB": {"L*": 83, "a*": 0, "b*": 2, "C*": 3}, "sunlight_absorbed_by_an_opaque_piece_percent": 37, "daylight_through_a_10_nm_film_percent": 16, "width_of_hyperbolic_range_eV": 0.0, "absorption_of_a_small_sphere_in_water_um2_per_um3": {"400 to 700 nm": 12, "700 to 1350 nm": 4.0}, "mean_interband_ε2_from_800_to_2500_nm": 46}, "ground_state": {"method": "r²SCAN", "program": "dft", "energy_above_hull_meV_per_atom": 0, "magnetic_order": "none"}, "notes_on_the_results": {"notes": ["The free electrons' plasma energy is 3.61 eV (4.0 across c and 2.7 along c). The plasmon is given for light polarised across c, where the crystal conducts best. With the transitions between bands, the lowest plasmon lies at 13.90 eV, where that polarisation's ε₁ rises through zero and ε₂, with the free electrons' part, is 0.30.", "For light polarised across c, the ε₂ of the transitions between bands is already over 1 at 0.3 eV, the lowest energy that is looked at, so no onset is given. A clear window, in which it stays under 1 just above the plasmon, is looked for only where the plasmon lies under 5 eV.", "At 633 nm, by axis, ε is −5.7 + 27i across c and 0.30 + 35i along c.", "The absorption of a small sphere of it in water has no strong, clear peak between 0.5 and 5 eV, but rises to 62 μm² per μm³ by 5 eV. The sphere's plasmon needs ε₁ near −3.5 and a small ε₂.", "From 0.89 eV to 1.96 eV, ε₁ is negative for one polarisation and positive for another. But to count as hyperbolic it has to be larger in size than ε₂ in both, and no such range is 0.05 eV wide. Within that stretch it comes nearest at 1.09 eV, where ε is −14 + 37i across c and 9.3 + 25i along c."]}, "run_times": {"this_property": ["r²SCAN single point with independent-particle optics (13 atoms, 256 k-points, 128-point k-mesh for the optics, 187 bands, k·p interpolation between the k-points): 2.4 min on 4 vCPUs (AMD EPYC)."]}}